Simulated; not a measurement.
{"material": "amorphous Tm₀.₇Al₀.₃O₁.₂₉N₀.₁₄ on GaN", "family": "amorphous insulators on GaN and silicon carbide", "design": {"channel": "GaN", "host": "Tm", "guest": "Al", "share": 0.3, "nitrogen": 0.1}, "what": "one cell of amorphous Tm₀.₇Al₀.₃O₁.₂₉N₀.₁₄", "formula": "Al13Tm31N6O57", "method": "Quenched from the melt with the learned potential PET-MAD, which also gave the vibrations, and relaxed with its cell in r²SCAN (our DFT code). The gap with vibrations is from one snapshot, so its difference from the gap at rest is noisy. A gap is at Γ. It passes over one filled level for every 20 anions, and up to as many empty ones that are spread over fewer than ten atoms. The optical permittivity is from r²SCAN in VASP.", "check_against_measurements": {"summary": "Barriers for holes were compared with 18 photoemission values from three groups, mostly of simple oxides on GaN. A change of insulator within one group's values was 0.63 eV off, against 1.03 eV for predicting no change, but among the metal oxides alone it was hardly better than predicting no change. Barriers for electrons failed the same check (1.6 eV off, no better than no change), and oxynitrides, the interface's own dipole and the other properties are unchecked.", "properties": {"barrier for holes": {"bar": "missed, with an error in a change of 0.63 eV, where 0.5 was allowed and predicting no change gives 1.03", "least_change_taken_as_resolved": "0.65 eV"}}, "failed": {"barrier for electrons": "an error in a change of 1.63 eV, against a bar of 0.50 and 1.60 for predicting no change"}}, "known_limit": "Against 12 measured cases on GaN and SiC, ten of this method's conduction edges were within about 0.8 eV, as often high as low. MgO's was about 3 eV too low, and that of an oxide of Al and Ti 1.5 eV too high. So a change in the barrier for electrons between insulators was no better than predicting none. Where our DFT code holds a lanthanide's 4f shell in the core, it uses pslibrary's PAW files with an added f projector. That projector was set by agreement with VASP, so a repeat in VASP isn't wholly independent.", "caveats": ["The learned potential treated Tm as Lu. DFT has Tm with its 4f shell in the core, so the edges leave out any 4f levels.", "By our own rule, a cell is partly crystallised if its cations' strongest Bragg peak is over half a perfect crystal's. Glassy ones have 0.15 to 0.4 of it, and some lie between.", "The hybrid's gaps of these glasses can miss those of real films by about 2 eV either way. Silica's is 9.9 eV against a measured 8.9 (Afanas'ev and Stesmans, 2000), and MgO's barriers on GaN are 2.3 eV for holes and 0.1 for electrons, against a measured 1.2 and 2.8 (Supardan and colleagues, 2019)."], "quench_ps": 14.4, "partly_crystallised": false, "density_g_cm3": 7.743, "optical_permittivity_zz": 3.776, "gap_ev": {"r2scan": 3.698, "hse06": 4.568, "dielectric_dependent_pbe0": 5.426, "dielectric_dependent_pbe0_with_vibrations": 5.15}, "cations": {"Al": {"anions_around": 4.154, "median_bond_angstrom": 1.795}, "Tm": {"anions_around": 6.581, "median_bond_angstrom": 2.265}}, "largest_force_left_ev_angstrom": 0.021, "structure_from_learned_potential": {"lattice_angstrom": [[11.243, 0.0, 0.0], [0.0, 11.243, 0.0], [0.0, 0.0, 11.243]], "sites_fractional": [["Tm", 0.9247, 0.6631, 0.5941], ["Al", 0.6741, 0.2304, 0.1502], ["Tm", 0.118, 0.2502, 0.1078], ["O", 0.0441, 0.0476, 0.1371], ["Al", 0.1372, 0.7635, 0.4998], ["O", 0.0902, 0.2052, 0.7296], ["Al", 0.5238, 0.9331, 0.1823], ["Tm", 0.389, 0.7459, 0.0201], ["O", 0.2905, 0.8303, 0.872], ["O", 0.1388, 0.575, 0.7891], ["O", 0.0823, 0.9553, 0.8549], ["Tm", 0.5235, 0.5633, 0.7936], ["Tm", 0.3931, 0.1754, 0.0289], ["O", 0.8678, 0.4017, 0.3164], ["O", 0.7014, 0.5472, 0.1556], ["O", 0.9081, 0.7525, 0.7959], ["O", 0.776, 0.7943, 0.56], ["N", 0.3201, 0.2472, 0.1979], ["Al", 0.8544, 0.6089, 0.8334], ["Tm", 0.8537, 0.0088, 0.1742], ["Al", 0.1495, 0.5636, 0.1294], ["Al", 0.4684, 0.6424, 0.306], ["O", 0.8813, 0.2963, 0.8068], ["O", 0.0255, 0.1112, 0.5024], ["Tm", 0.6101, 0.1676, 0.391], ["O", 0.1465, 0.8609, 0.3792], ["O", 0.3372, 0.6824, 0.3912], ["Al", 0.3285, 0.3908, 0.2779], ["Tm", 0.9775, 0.7528, 0.2754], ["O", 0.2387, 0.7191, 0.6132], ["O", 0.1033, 0.4033, 0.5372], ["Tm", 0.688, 0.1141, 0.6637], ["O", 0.673, 0.1911, 0.8376], ["N", 0.0387, 0.6488, 0.4421], ["O", 0.8174, 0.0772, 0.9851], ["O", 0.5982, 0.3228, 0.2488], ["Tm", 0.4305, 0.7213, 0.5524], ["O", 0.2668, 0.9975, 0.2123], ["Tm", 0.8709, 0.4497, 0.1182], ["Tm", 0.4188, 0.9277, 0.768], ["O", 0.769, 0.1637, 0.256], ["O", 0.7891, 0.5598, 0.506], ["O", 0.9168, 0.5186, 0.7198], ["N", 0.2151, 0.7184, 0.116], ["Tm", 0.1016, 0.0452, 0.3295], ["Tm", 0.4725, 0.3955, 0.5464], ["O", 0.325, 0.3329, 0.672], ["O", 0.0364, 0.8306, 0.6071], ["O", 0.8693, 0.0505, 0.7088], ["O", 0.1362, 0.4408, 0.0295], ["Tm", 0.8981, 0.9121, 0.9135], ["Tm", 0.224, 0.5158, 0.6361], ["O", 0.6777, 0.9298, 0.1599], ["O", 0.4216, 0.9117, 0.5712], ["O", 0.4545, 0.0904, 0.8607], ["O", 0.7232, 0.3282, 0.0394], ["O", 0.2856, 0.105, 0.435], ["N", 0.2127, 0.1368, 0.9602], ["O", 0.7076, 0.604, 0.7823], ["Tm", 0.1782, 0.9633, 0.0327], ["Tm", 0.1917, 0.2421, 0.5566], ["O", 0.7897, 0.7266, 0.3081], ["O", 0.0009, 0.5792, 0.1932], ["Tm", 0.6244, 0.0227, 0.9438], ["Tm", 0.6899, 0.4699, 0.3451], ["Tm", 0.2885, 0.8107, 0.2661], ["O", 0.7152, 0.838, 0.9291], ["O", 0.3342, 0.3582, 0.4306], ["O", 0.4108, 0.5512, 0.6375], ["O", 0.6151, 0.966, 0.7454], ["O", 0.5846, 0.3972, 0.7103], ["O", 0.4413, 0.5015, 0.2361], ["Al", 0.3767, 0.0568, 0.5555], ["Tm", 0.0298, 0.4222, 0.872], ["Tm", 0.7656, 0.4209, 0.6453], ["Tm", 0.8912, 0.2252, 0.4007], ["O", 0.9481, 0.2943, 0.0232], ["O", 0.4971, 0.5985, 0.9752], ["O", 0.2803, 0.0646, 0.6873], ["Tm", 0.5467, 0.4487, 0.0827], ["N", 0.5735, 0.6268, 0.4303], ["O", 0.4525, 0.3399, 0.9509], ["O", 0.9319, 0.9484, 0.3387], ["O", 0.7491, 0.0789, 0.4819], ["O", 0.1997, 0.4763, 0.2539], ["Tm", 0.1364, 0.7699, 0.7747], ["Al", 0.347, 0.1142, 0.2857], ["Al", 0.7191, 0.6963, 0.4456], ["Tm", 0.4726, 0.2604, 0.7858], ["O", 0.4879, 0.0423, 0.2997], ["O", 0.4528, 0.936, 0.0366], ["O", 0.8566, 0.2689, 0.5845], ["O", 0.6486, 0.3403, 0.4805], ["N", 0.4828, 0.7716, 0.2037], ["O", 0.5032, 0.157, 0.5712], ["Al", 0.9381, 0.1958, 0.697], ["Al", 0.1707, 0.0934, 0.8081], ["O", 0.9036, 0.5411, 0.958], ["O", 0.5097, 0.7474, 0.7382], ["Al", 0.8095, 0.2357, 0.9339], ["Tm", 0.9049, 0.9608, 0.5328], ["Tm", 0.7157, 0.7469, 0.1245], ["Tm", 0.0476, 0.4723, 0.3662], ["O", 0.5727, 0.1358, 0.0877], ["Tm", 0.691, 0.7967, 0.7433], ["O", 0.8989, 0.8311, 0.0948], ["O", 0.0549, 0.2378, 0.2978]]}, "structure_after_r2scan": {"lattice_angstrom": [[11.526, -0.189, 0.129], [-0.189, 10.912, 0.14], [0.129, 0.14, 11.233]], "sites_fractional": [["Tm", 0.9389, 0.6425, 0.6032], ["Al", 0.683, 0.228, 0.1603], ["Tm", 0.1317, 0.2742, 0.1115], ["O", 0.056, 0.0593, 0.1419], ["Al", 0.1351, 0.7775, 0.4968], ["O", 0.0845, 0.1683, 0.7065], ["Al", 0.535, 0.9405, 0.1767], ["Tm", 0.3984, 0.7513, 0.0162], ["O", 0.2997, 0.8262, 0.8646], ["O", 0.1089, 0.5866, 0.7321], ["O", 0.0881, 0.944, 0.86], ["Tm", 0.5032, 0.5454, 0.7984], ["Tm", 0.4071, 0.1572, 0.0371], ["O", 0.8664, 0.4086, 0.3208], ["O", 0.6972, 0.5466, 0.1527], ["O", 0.8839, 0.7428, 0.7875], ["O", 0.7771, 0.7903, 0.5647], ["N", 0.3347, 0.2518, 0.2], ["Al", 0.8322, 0.5962, 0.8378], ["Tm", 0.862, 0.0121, 0.1793], ["Al", 0.1529, 0.5774, 0.1124], ["Al", 0.4764, 0.6463, 0.3085], ["O", 0.94, 0.2732, 0.839], ["O", 0.0059, 0.1147, 0.4946], ["Tm", 0.6081, 0.1584, 0.396], ["O", 0.1504, 0.8677, 0.3685], ["O", 0.3464, 0.6765, 0.3935], ["Al", 0.3254, 0.3983, 0.2758], ["Tm", 0.9822, 0.7534, 0.2764], ["O", 0.247, 0.7444, 0.5978], ["O", 0.0686, 0.3964, 0.5318], ["Tm", 0.6571, 0.1458, 0.6782], ["O", 0.7225, 0.1972, 0.842], ["N", 0.0606, 0.64, 0.4455], ["O", 0.8335, 0.0721, 0.9956], ["O", 0.6027, 0.3181, 0.2556], ["Tm", 0.4384, 0.7264, 0.554], ["O", 0.2807, 0.0025, 0.1935], ["Tm", 0.869, 0.4568, 0.1225], ["Tm", 0.4337, 0.9341, 0.77], ["O", 0.7727, 0.1625, 0.2691], ["O", 0.7881, 0.5553, 0.5159], ["O", 0.8895, 0.4982, 0.7314], ["N", 0.2167, 0.7379, 0.1097], ["Tm", 0.0944, 0.0536, 0.3309], ["Tm", 0.4567, 0.3855, 0.5422], ["O", 0.2857, 0.3382, 0.6565], ["O", 0.0354, 0.833, 0.6046], ["O", 0.8745, 0.0232, 0.7294], ["O", 0.1497, 0.4668, 0.9988], ["Tm", 0.9, 0.9093, 0.9005], ["Tm", 0.2148, 0.5275, 0.5787], ["O", 0.6868, 0.9296, 0.1736], ["O", 0.4341, 0.9226, 0.5738], ["O", 0.49, 0.1115, 0.8392], ["O", 0.737, 0.3244, 0.0456], ["O", 0.2741, 0.0988, 0.4319], ["N", 0.2382, 0.1396, 0.9387], ["O", 0.6876, 0.5801, 0.7909], ["Tm", 0.1748, 0.9588, 0.0374], ["Tm", 0.1645, 0.241, 0.5409], ["O", 0.8006, 0.7082, 0.312], ["O", 0.0111, 0.5806, 0.1864], ["Tm", 0.6463, 0.0304, 0.9392], ["Tm", 0.6916, 0.4737, 0.3467], ["Tm", 0.2966, 0.8121, 0.2666], ["O", 0.7182, 0.8356, 0.9352], ["O", 0.3023, 0.391, 0.4318], ["O", 0.3988, 0.5485, 0.6343], ["O", 0.6261, 0.9666, 0.7482], ["O", 0.5477, 0.3684, 0.7106], ["O", 0.4469, 0.5018, 0.2421], ["Al", 0.3664, 0.0589, 0.5525], ["Tm", 0.0328, 0.4428, 0.8578], ["Tm", 0.7359, 0.4209, 0.6518], ["Tm", 0.8765, 0.2352, 0.4276], ["O", 0.9575, 0.3021, 0.0572], ["O", 0.4902, 0.5938, 0.9788], ["O", 0.2904, 0.0636, 0.6949], ["Tm", 0.5428, 0.4417, 0.0874], ["N", 0.5795, 0.6315, 0.4308], ["O", 0.4452, 0.3396, 0.9526], ["O", 0.9332, 0.9407, 0.3442], ["O", 0.7395, 0.0827, 0.5016], ["O", 0.1996, 0.4652, 0.221], ["Tm", 0.1515, 0.7765, 0.7605], ["Al", 0.3485, 0.1119, 0.2873], ["Al", 0.7267, 0.6939, 0.4524], ["Tm", 0.3847, 0.2563, 0.7947], ["O", 0.4834, 0.0371, 0.3006], ["O", 0.4733, 0.9428, 0.0216], ["O", 0.8367, 0.2602, 0.6204], ["O", 0.6494, 0.3365, 0.488], ["N", 0.4848, 0.7756, 0.1993], ["O", 0.4786, 0.1742, 0.5493], ["Al", 0.9306, 0.1786, 0.7174], ["Al", 0.1689, 0.0834, 0.8021], ["O", 0.9061, 0.5491, 0.9584], ["O", 0.5099, 0.7415, 0.7404], ["Al", 0.8374, 0.2348, 0.9524], ["Tm", 0.8894, 0.9573, 0.5443], ["Tm", 0.7234, 0.7489, 0.1251], ["Tm", 0.0512, 0.461, 0.3493], ["O", 0.5849, 0.129, 0.0949], ["Tm", 0.691, 0.7908, 0.7468], ["O", 0.9042, 0.8326, 0.0998], ["O", 0.0666, 0.2557, 0.3073]]}, "run_times": ["r²SCAN and HSE06 on the channel's crystal in our DFT code (4 atoms): 11 s on 16 vCPUs (Intel Xeon).", "melt, quench and vibrations of the glass with PET-MAD, 6 runs (107 atoms): 1,697 to 2,006 s each on 4 vCPUs (AMD EPYC).", "r²SCAN relaxation of the glass in our DFT code, 6 runs (107 atoms): 151 to 962 s each on 16 vCPUs (AMD EPYC, Intel Xeon).", "levels of the glass in our DFT code, once with HSE06 and twice with dielectric-dependent PBE0, 6 runs (107 atoms): 214 to 385 s each on 16 vCPUs (AMD EPYC).", "melt and quench of the insulator on the channel with PET-MAD, 10 runs (288 atoms): 825 to 2,840 s each on 16 vCPUs (AMD EPYC, Intel Xeon).", "r²SCAN relaxation of the stack in our DFT code, 10 runs (378 atoms): 427 to 749 s each on 16 vCPUs (AMD EPYC, Intel Xeon)."]}